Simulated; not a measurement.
{"formula": "SrAu2F8", "space_group": "I-4", "property": "Bader charges", "method": {"name": "r²SCAN, with Bader's analysis of the density", "program": "our DFT code", "known_error": "In our tests on over 100 crystals, our DFT code's and VASP's mean charges of an element differed by 0.01 e in the median, and by about 0.3 e at most, in perchlorates, where our DFT code's match a calculation with all the electrons."}, "notes": ["A Bader charge is not an oxidation state: in a salt it's usually smaller, and in an alloy it also counts how the atoms share the space.", "Our own script averages the atoms' charges, and gives any maximum of the density on a bond between two like atoms of a non-metal or metalloid to those atoms.", "The values leave out spin–orbit coupling.", "The remaining notes are on the crystal's structure and ground state.", "In our tests on compounds of Rh, Ir, Pd, Pt or Au with oxygen or a halogen, the gap in r²SCAN was typically 30 to 50% narrower than HSE06's, which may itself be too wide.", "With spin–orbit coupling a gap in r²SCAN is usually too narrow, so it needn't be nearer the real one than the gap without."], "caution": "The crystal's structure or ground state is in some doubt; see the notes after the results.", "values": {"mean_charges_e": {"Sr": 1.78, "Au": 1.56, "F": -0.61}, "mean_basin_volumes_Å3": {"Sr": 16.8, "Au": 18.3, "F": 14.2}}, "structure": {"cell": {"a": 9.549, "c": 7.326}, "sites": [["Sr", "2a", 0, 0, 0], ["Sr", "2c", 0, 0.5, 0.25], ["Au", "8g", 0.1651, 0.225, 0.6226], ["F", "8g", 0.0142, 0.8347, 0.7173], ["F", "8g", 0.0509, 0.7604, 0.2828], ["F", "8g", 0.1005, 0.5904, 0.9618], ["F", "8g", 0.1532, 0.2247, 0.0252]], "relaxed_in": "r²SCAN", "starting_structure": "a calculated one from the Open Quantum Materials Database"}, "ground_state": {"method": "r²SCAN", "program": "our DFT code", "energy_above_hull_meV_per_atom": 0, "magnetic_order": "none"}, "notes_on_the_results": {"notes": ["The remaining notes are on the crystal's structure and ground state.", "Learned potentials relaxed some other structures of this formula and put them higher, and DFT didn't calculate them, so one may still be lower."]}, "run_times": {"this_property": ["Our DFT code, r²SCAN single point with Bader charges (22 atoms, 108 k-points): 35 s on 4 vCPUs (AMD EPYC)."]}}